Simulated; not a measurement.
{"formula": "Mg2RhIn5", "space_group": "Cmcm", "property": "optical response and colour of a metal", "method": {"name": "r²SCAN", "program": "dft", "known_error": "In our tests on 21 metals, its reflectance near 633 nm missed the measured one by 4 percentage points in the median, but by 19 to 28 in copper, TiN and AuAl₂, and in an earlier test by 38 in VN."}, "notes": ["The spectrum is that of independent particles, without local fields or spin–orbit coupling. The free electrons' damping isn't calculated, but taken as 0.1 eV. The transitions between bands are smeared by 0.1 eV, and their lifetimes, which would smooth peaks and dips, are left out.", "A reflectance is a flat surface's at normal incidence, and the colour is that of its mirror reflection in daylight. They and ε are means over polarisations. The film is free-standing and has that mean ε, and the sunlight is AM1.5G. The sphere is far smaller than the wavelength, and a value for a range is a mean over photon energy.", "The lowest plasmon is taken as the first energy at which ε₁ rises through zero with an ε₂ under 2, or under 5 if that zero is sharp. The strongest peak of energy loss can lie far higher. Over 8 eV ε₁ often grazes zero, so the plasmon can be many eV wide, and another zero could have counted. Its energy hasn't been tested against measurement."], "structure": {"cell": {"a": 4.144, "b": 9.602, "c": 17.698}, "sites": [["Mg", "8f", 0, 0.2487, 0.1658], ["Rh", "4c", 0, 0.8442, 0.25], ["In", "4c", 0, 0.5496, 0.25], ["In", "8f", 0, 0.0468, 0.6066], ["In", "8f", 0, 0.3505, 0.5328]], "relaxed_in": "r²SCAN", "starting_structure": "a calculated one from the Alexandria database"}, "values": {"unscreened_plasma_energy_of_free_electrons_eV": 5.1, "least_unscreened_plasma_energy_over_polarisations_eV": 4.13, "polarisation_of_plasmon_and_onset": "along a", "lowest_plasmon_eV": 12.14, "interband_onset_eV": null, "reflectance_percent": {"450 nm": 72, "550 nm": 75, "633 nm": 75, "650 nm": 75}, "permittivity_at_633_nm": {"ε1": -22, "ε2": 29}, "interband_ε2": {"0.5 eV": 100, "0.75 eV": 83, "1 eV": 63, "1.25 eV": 52, "1.5 eV": 45, "2 eV": 27, "3 eV": 12, "5 eV": 3.2}, "plasmonic_quality_−ε1/ε2_at_633_nm": 0.76, "colour_CIELAB": {"L*": 89, "a*": 0, "b*": 2, "C*": 2}, "sunlight_absorbed_by_an_opaque_piece_percent": 24, "daylight_through_a_10_nm_film_percent": 15, "width_of_hyperbolic_range_eV": 0.0, "absorption_of_a_small_sphere_in_water_um2_per_um3": {"400 to 700 nm": 9.7, "700 to 1350 nm": 2.4}, "mean_interband_ε2_from_800_to_2500_nm": 66}, "ground_state": {"method": "r²SCAN", "program": "dft", "energy_above_hull_meV_per_atom": 47, "magnetic_order": "none"}, "notes_on_the_results": {"notes": ["The free electrons' plasma energy is 5.10 eV (6.5 along a, 4.1 along b and 4.3 along c). The plasmon is given for light polarised along a, where the crystal conducts best. With the transitions between bands, the lowest plasmon lies at 12.14 eV, where that polarisation's ε₁ rises through zero and ε₂, with the free electrons' part, is 0.38.", "For light polarised along a, the ε₂ of the transitions between bands is already over 1 at 0.3 eV, the lowest energy that is looked at, so no onset is given. A clear window, in which it stays under 1 just above the plasmon, is looked for only where the plasmon lies under 5 eV.", "At 633 nm, depending on the polarisation, it reflects 74% along a, 76% along b and 75% along c, a contrast of 2 points.", "The absorption of a small sphere of it in water has no strong, clear peak between 0.5 and 5 eV, but rises to 117 μm² per μm³ by 5 eV. The sphere's plasmon needs ε₁ near −3.5 and a small ε₂.", "From 1.11 eV to 1.31 eV, ε₁ is negative for one polarisation and positive for another. But to count as hyperbolic it has to be larger in size than ε₂ in both, and no such range is 0.05 eV wide. Within that stretch it comes nearest at 1.24 eV, where ε is −44 + 38i along a, −26 + 66i along b and 1.0 + 55i along c."]}, "run_times": {"this_property": ["r²SCAN single point with independent-particle optics (16 atoms, 192 k-points, 96-point k-mesh for the optics, 215 bands, k·p interpolation between the k-points): 1.7 min on 16 vCPUs (AMD EPYC)."]}}